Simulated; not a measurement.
{"formula": "Y7AsS5", "space_group": "Cmcm", "property": "magnetic ground state among collinear orders", "method": {"name": "r²SCAN", "program": "dft", "known_error": "On metals with no moment on V to Ni or in an f shell in our tests, it told rightly whether a magnet has a net moment or is an antiferromagnet in 4 of 7, gave moments to 7 of 18 that have no magnetic order, and made weak magnets' moments several times too large. Its competing phases and elements may have used any of our builds. Put on one zero, their energies agreed within 0.13 meV per atom in nine of ten, but about one magnetic run in fifty ended in another state."}, "notes": ["The moments are spins alone, and a site's is that within a sphere whose radius is about 0.4 of its atom's shortest bond.", "A label such as Y3 counts that element's sites, in the structure's order.", "The polarisation is averaged over about 0.1 eV."], "caution": "Some of these results are doubtful; see the notes after them.", "structure": {"cell": {"a": 3.901, "b": 12.855, "c": 23.158}, "sites": [["Y", "4c", 0, 0.4696, 0.25], ["Y", "8f", 0, 0.0929, 0.6148], ["Y", "8f", 0, 0.1873, 0.1775], ["Y", "8f", 0, 0.3619, 0.5374], ["As", "4c", 0, 0.8062, 0.25], ["S", "4a", 0, 0, 0], ["S", "8f", 0, 0.2762, 0.071], ["S", "8f", 0, 0.4511, 0.6425]], "relaxed_in": "r²SCAN", "starting_structure": "a calculated one from the Alexandria database"}, "values": {"magnetic_order": "ferromagnetic", "kind_of_order_is_decided_in_this_method": false, "net_moment_μB_per_formula_unit": 0.66, "magnetisation_T": 0.026, "site_moments_μB": {"Y3": 0.07}, "spin_polarisation_at_fermi_level_percent": 3, "list_of_orders": [{"order": "parallel spins", "energy_meV_per_magnetic_atom": 0}, {"order": "no moments", "energy_meV_per_magnetic_atom": 12.8}]}, "ground_state": {"method": "r²SCAN", "program": "dft", "energy_above_hull_meV_per_atom": 33}, "notes_on_the_results": {"notes": ["A rougher run with slight opposed spins ended close enough in energy to parallel spins that those may not be the lowest, so the kind of order isn't decided.", "By their coarse meshes of k-points, the list's energies can be several meV off.", "DFT often gives a metal weak moments that the real one lacks, so this one's may not be real.", "This is the lowest state found from eight collinear starts. The list's distances and energies, per magnetic atom, are from rougher runs with fewer k-points, on the structure relaxed from parallel spins. With the two compared states relaxed and with the full k-points, the best other state lies 9.5 meV per magnetic atom higher. Most of the moment lies outside the spheres of the atoms that count as magnetic, so these energies aren't couplings between those atoms' spins. One rougher run, whose opposed spins are slight within the atomic spheres, ended 4.7 meV per magnetic atom above parallel spins, and isn't counted among the other states. So parallel spins may lead by less or not at all. The atoms that count as magnetic here are 2/7 of the Y."]}}